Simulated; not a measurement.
{"formula": "Be2Si2As3P", "space_group": "C2", "property": "refractive index and optical absorption", "method": {"name": "r²SCAN by independent particles, moved to HSE06's gap, without excitons, local fields, phonons or spin–orbit coupling", "program": "dft", "known_error": "In our tests on 54 crystals with direct gaps over 1.2 eV, it missed the refractive index measured below the gap by 3% on average, while Abbe numbers were about a quarter too high, and absorption near the edge was often only half the measured."}, "notes": ["The onsets share the error of HSE06's gap. In our tests on 150 semiconductors to which it gave 1 to 4 eV, HSE06 missed the measured gap by 0.3 eV on average, and was up to about 1 eV too narrow in ionic ones.", "The remaining notes are on the crystal's structure and ground state.", "The gap in r²SCAN is typically 20 to 30% too narrow, by our tests."], "caution": "Some of these results are doubtful; see the notes after them.", "structure": {"cell": {"a": 11.766, "b": 5.283, "c": 5.275, "beta": 116.52}, "sites": [["Be", "4c", 0.1219, 0, 0.8638], ["Si", "4c", 0.1232, 0.5137, 0.379], ["As", "2a", 0, 0.242, 0], ["As", "4c", 0.25, 0.2576, 0.7682], ["P", "2b", 0, 0.7696, 0.5]], "relaxed_in": "r²SCAN", "starting_structure": "a calculated one from the Open Quantum Materials Database"}, "values": {"refractive_index_at_long_wavelengths": 3.02, "electronic_permittivity": 9.13, "refractive_index_at_589_nm": 3.29, "refractive_index_at_589_nm_by_polarisation": {"at 46° from c": 3.27, "along b": 3.29, "at 19° from a": 3.32}, "birefringence_at_long_wavelengths": 0.028, "birefringence_at_589_nm": 0.043, "abbe_number": null, "onset_of_direct_absorption_at_1_per_μm_eV": 2.93, "onset_above_band_gap_eV": 1.32, "onset_of_direct_absorption_at_10_per_μm_eV": 3.51, "direct_absorption_at_589_nm_per_μm": 0.023, "efficiency_of_an_ideal_solar_cell_0.5_μm_thick_by_direct_absorption_percent": 3.5}, "ground_state": {"method": "r²SCAN", "program": "dft", "energy_above_hull_meV_per_atom": 4, "magnetic_order": "none"}, "notes_on_the_results": {"notes": ["Every transition is moved up by 0.34 eV, which makes the least direct gap 1.67 eV, as in HSE06. The band gap in HSE06 is 1.60 eV, and without phonons nothing is absorbed between the two.", "The transition across r²SCAN's least direct gap, at Γ, is weak: its Kane energy 2|p|²/m is 0.03 eV, as a mean over polarisations. That is summed over the 3 transitions within about 0.03 eV of the lowest. The first transition at that point whose mean Kane energy is 1 eV or more lies 1.96 eV higher.", "Direct absorption that is under 1 per μm, but can still matter in a thick piece, begins at the least direct gap of 1.67 eV.", "The polarisations' onsets lie close together: their spread, from where one reaches 1 per μm to where all do, is 0.06 eV.", "Up to 9 eV, the mean ε₂, smoothed, has a peak of 22 at 4.9 eV.", "Light of 589 nm lies above the direct gap, so the index there is the real part of a complex one, which we haven't tested and which can change fast with the wavelength. The mean index rises by 0.2415 from 656 to 486 nm, for an Abbe number of 9.5, which doesn't count, since the crystal absorbs at or near those wavelengths.", "Sunlight (AM1.5G) offers 25.4 mA/cm² above the band gap of 1.60 eV, of which a film 500 nm thick on a mirror, with no reflection at its front, absorbs 3.1. With only the radiative loss of a perfect absorber with that gap, a film's efficiency would be 3.5%.", "Spin–orbit coupling, which is left out, narrows the band gap by 0.07 eV, and may move the onsets by as much."]}, "run_times": {"this_property": ["HSE06 single point with band energies, 2 runs (8 atoms, 5×5×5 k-mesh, bands at 1 k-point): 40 to 49 s each on 16 vCPUs (AMD EPYC).", "r²SCAN single point with independent-particle optics, 2 runs (8 atoms, 135 k-points): 16 s (1 k-point for the optics, 12 empty bands) and 7.5 min (30 empty bands) on 4 vCPUs (Intel Xeon).", "Together these used 55 vCPU-minutes."]}}